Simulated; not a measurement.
{"formula": "C12H10Cl2HgN4O2", "space_group": "P2/c", "property": "orbital make-up of the electronic states", "method": {"name": "r²SCAN+rVV10, with Löwdin's projections of the states", "program": "our DFT code", "known_error": "In our tests on 61 crystals, our DFT code and VASP agreed within 0.05 eV on a centre and 1 point on a share nine times in ten, but another choice of orbitals often changes a share by 10 to 60% of itself, and typically moves a centre by 0.1 eV, or by 0.3 for an early metal's d and 0.7 for a metal's p."}, "notes": ["Our DFT code projects the states on free atoms' orbitals, made orthogonal by Löwdin's method, and our own script averages over energy, so counts and shares are approximate.", "A shell's centre is the mean energy of the middle 80% of its filled states, over all its element's atoms, and its marks are the means around their 10% and 90% points. Its count includes its share of the bonds, so a formally empty shell has one too.", "Energies are from the valence-band top, and states are counted down to −12 eV, or −17 for Hg 5d. A shell may have gaps between its marks, so its centre is a mean and needn't be a level. Weight in a distant band can pull a mark far out, and the centre too.", "The shares of the highest filled and the lowest empty state are means over any states that are degenerate with them. Those within 0.3 eV can differ, since a flatter band nearby can outweigh that state.", "The rest of the states lies in shells that aren't named, such as most elements' outer s, or in no orbital, as between the atoms. Most metals' empty p shells aren't projected on, so their neighbours' counts and shares take in part of that weight.", "These states are calculated without spin–orbit coupling, which would split Hg 5d.", "The remaining notes are on the crystal's structure and ground state.", "The gap in r²SCAN+rVV10 is typically 20 to 30% too narrow, by our tests."], "caution": "Some of these results are doubtful; see the notes after them.", "structure": {"cell": {"a": 7.23, "b": 4.637, "c": 21.062, "beta": 102.28}, "sites": [["Hg", "2e", 0, 0.1094, 0.25], ["C", "4g", 0.0754, 0.3387, 0.0756], ["C", "4g", 0.0986, 0.4628, 0.4221], ["C", "4g", 0.1039, 0.3239, 0.8761], ["C", "4g", 0.2194, 0.3449, 0.6616], ["C", "4g", 0.2369, 0.4397, 0.1175], ["C", "4g", 0.2732, 0.3535, 0.4652], ["O", "4g", 0.2876, 0.1033, 0.4862], ["N", "4g", 0.0512, 0.2322, 0.665], ["N", "4g", 0.4175, 0.4569, 0.9796], ["H", "4g", 0.0839, 0.1666, 0.0415], ["H", "4g", 0.2361, 0.2287, 0.8701], ["H", "4g", 0.3415, 0.2611, 0.6958], ["H", "4g", 0.3749, 0.3499, 0.1172], ["H", "4g", 0.398, 0.2379, 0.9757], ["Cl", "4g", 0.322, 0.1989, 0.2971]], "relaxed_in": "r²SCAN+rVV10", "starting_structure": "a measured one from the Crystallography Open Database"}, "values": {"filled_shells": {"Hg 5d": {"electrons_per_atom": 9.9, "centre_eV": -5.28, "lower_mark_eV": -6.0, "upper_mark_eV": -3.1}, "C 2p": {"electrons_per_atom": 2.6, "centre_eV": -5.06, "lower_mark_eV": -9.7, "upper_mark_eV": -1.3}, "O 2p": {"electrons_per_atom": 4.7, "centre_eV": -3.15, "lower_mark_eV": -6.8, "upper_mark_eV": -0.7}, "N 2p": {"electrons_per_atom": 3.5, "centre_eV": -4.93, "lower_mark_eV": -10.4, "upper_mark_eV": -0.4}, "H 1s": {"electrons_per_atom": 0.6, "centre_eV": -6.22, "lower_mark_eV": -10.5, "upper_mark_eV": -3.2}, "Cl 3p": {"electrons_per_atom": 5.6, "centre_eV": -1.39, "lower_mark_eV": -3.7, "upper_mark_eV": -0.5}}, "shares_within_0.3_eV_of_the_valence_band_top_percent": {"N 2p": 54, "O 2p": 21, "C 2p": 19, "Cl 3p": 3, "Hg 5d": 1, "the rest": 3}, "shares_within_0.3_eV_of_the_conduction_band_bottom_percent": {"C 2p": 74, "O 2p": 11, "N 2p": 9, "H 1s": 1, "the rest": 5}, "shares_of_the_highest_filled_state_percent": {"N 2p": 54, "O 2p": 19, "C 2p": 19, "Cl 3p": 4, "Hg 5d": 1, "H 1s": 1, "the rest": 3}, "shares_of_the_lowest_empty_state_percent": {"C 2p": 72, "O 2p": 11, "N 2p": 8, "Cl 3p": 1, "H 1s": 1, "the rest": 7}}, "ground_state": {"method": "r²SCAN+rVV10", "program": "our DFT code", "energy_above_hull_meV_per_atom": 258, "magnetic_order": "none"}, "notes_on_the_results": {"notes": ["What a shell has below the lowest energy that is counted, as in the 2s bands of N, O and F, is left out, so its count can be short. That limit may run through a band here, so the marks and centres of N 2p and H 1s may depend on it.", "The remaining notes are on the crystal's structure and ground state.", "Its volume ends 5% smaller than in the measured structure from which it began. The calculation leaves out thermal and zero-point expansion."]}, "run_times": {"this_property": ["Our DFT code, r²SCAN+rVV10 single point with density of states (62 atoms, 72 k-points, 288-point k-mesh for the density of states): 2.1 min on 16 vCPUs (AMD EPYC)."]}}